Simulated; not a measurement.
{"property": "capture of carriers at a defect's level", "host": "α-Al₂O₃", "formula": "Al2O3", "space_group": "R-3c", "defect": "an interstitial Cu", "symbol": "Cu_i", "level": "(+1/0)", "series": ["Capture at the levels of Cu_i in α-Al₂O₃", "Capture at the (+1/0) level of Cu_i in α-Al₂O₃, alone and with a neighbouring defect", "Capture at the (+1/0) level of interstitials in α-Al₂O₃", "Capture at the (+1/0) level of interstitial Cu, in several hosts"], "method": "Every value is calculated by DFT, and not measured, in our plane-wave PAW DFT code. Each is under its method's name: the screened hybrid HSE06; DD-r²SCAN, which is r²SCAN with a share of 1/ε∞ = 0.322 of unscreened exact exchange; the middle-range hybrid HISS; or plain r²SCAN, whose gap is too narrow. The cell has 190 sites, on r²SCAN's lattice, with one mean-value k-point and smooth cutoffs centred on 510 eV (HSE06 and HISS) and 540 eV (DD-r²SCAN and r²SCAN). Each charge's start came from a search of many sites, shapes and spins in r²SCAN and HSE06, on an earlier build. HSE06 relaxed those starts. To find two states that a downhill path joins, one charge's structure is then given the other charge and relaxed. Each method relaxed both states at those spins, and followed each along the line through the minima, with closed shells kept unpolarised. Lower electronic states were searched for at both minima's structures, and not at the other points. The points take a looser SCF tolerance than the default, which moved a test's energy by under 0.2 meV. Where the carrier leaves its orbital on the defect, the difference of the two curves is extended as a straight line. Levels have Kumagai and Oba's correction (Phys. Rev. B 89, 195205), and count from that method's own band edges. The ions beyond the cell are added, as a second vibration that a point charge displaces, to the relaxation energies, Huang–Rhys factors, light, barriers and cross-sections. Cross-sections follow Alkauskas, Yan and Van de Walle (Phys. Rev. B 90, 075202), on each method's anharmonic curves. All take HSE06's electron–phonon coupling with the bands within 26 meV of the edge, uncorrected for the cell's charge, and a point charge's Sommerfeld factor at HSE06's harmonic mean mass. That analysis is by our own code. There is no spin–orbit coupling, dispersion term, vibrational entropy or narrowing of the gap by vibrations.", "lab_check": {"result": "This kind missed most of the marks that were set before it was compared with measurements. Only its levels passed. The figures are HSE06's, mostly for Si, Ge and GaN, and no gate oxide or silicon nitride was checked.", "levels": "Passed in HSE06 and DD-r²SCAN, and missed in the other two. 55 of 57 were found, and missed by 0.13 eV on average (10% of the gap), and by up to 0.67. DD-r²SCAN's missed by 0.13, HISS's by 0.18 and r²SCAN's by 0.28. Differences within a host missed by 0.14 eV, which is 90% of their mean size, though those over 0.2 eV had the right sign in 93% of pairs. The only three in oxides (Ga₂O₃ and ZnO) were all about 0.4 eV too shallow (34 to 71% of their depth). HSE06's gaps of GaN and AlN are 8% too narrow, and the other hybrids' 5 to 16% too wide. Oxides' gaps may be further off.", "relaxation_energies": "Missed. 20 were too large by 0.17 eV on average (53% of the measured mean), as an offset and not a factor, and the other hybrids' were larger still. In GaN about 0.07 eV of that comes from how the measured ones are defined. Changes within a host were good to 28%, and those over 0.1 eV had the right sign in 96% of pairs. Ten phonon energies were 37% too low, largely as they leave out the ions beyond the cell.", "light": "Missed. All 16 energies were too low, by 0.45 eV on average (17%; DD-r²SCAN's missed by 12% and HISS's by 11%) and by up to 1.3 in ZnO, though changes over 0.2 eV within a host all had the right sign. Ten widths in GaN were within 11% on average, but their order was unreliable.", "cross_sections": "Missed badly. 30 of 44 got a value. The 16 that release under three times their relaxation energy were off by a median factor of 10, and by up to 10⁵. The other 14 were off by a median factor of about 6,000, and by up to 10¹⁰ or more, nearly all too low, as were all 7 at attractive centres.", "barriers": "Missed. The cross-sections' own had a value for only 11, which missed by 0.02 eV on average, or as much as their size. Of the 16 classical barriers on the curves, 8 were under 0.1 eV, and the rest were 0.12 to 2.3 eV. So a high barrier or a small cross-section here doesn't show that the real capture is slow."}, "known_error": "A random sample, of 69 levels of 25 defects, was repeated in HSE06 in a cell about twice as large, at one k-point. In gaps over 2 eV the levels moved by 0.3% of the gap on average, the relaxation energies by 1.5% of their mean and the barriers by 5% of theirs. In narrower gaps those were 1.3%, 7% and 27%, the last mostly in a few cases. Cross-sections typically moved under twofold, but at worst by over 10⁵ (in Ge). By the later, fuller set of those repeats, about one in nine distances between the minima, and one in seven Huang–Rhys factors, moved by 10% or more. Searching 26 crossings in all coordinates changed their barriers by about 20% of their mean, and lowered 5 by over 0.1 eV. In a small cell, VASP's HSE06 repeated 172 sums of the two relaxation energies to 0.3% of their mean in the wider gaps, and to 0.5% in the narrower. In one more it ended in another electronic state, and was 55% higher. A barrier that rests on an extended curve is rough. Searching 61 defects again, with three times the random moves, found a lower state at 7 of their 183 stable charges (4%).", "definitions": "Q is the mass-weighted distance along the straight line from the higher charge's minimum (x = 0) to the lower's (x = 1). A charge's relaxation energy is its energy at the other's structure above its own minimum. Its phonon energy is from the cell's curvature along Q about that minimum, and its Huang–Rhys factor counts the phonons in its relaxation. A barrier on the curves is the least classical energy at which the two states meet, with the carrier at its band's edge. Tunnelling or a crossing off the line can make a real activation energy far lower, and a repulsive centre's field adds to it. Marcus's is (released − λ)²/4λ, for the mean relaxation energy λ, where the two are within twofold. A capture is inverted if it releases more than the final charge's relaxation energy. Light's energies are vertical ones, between the level and that band's edge. They're given where they lie in the gap and both charges keep the carrier on the defect, and don't show that it glows. A width is at half height, for a Gaussian. It takes one vibration along the line for all those in the cell, and so is narrower than they would give wherever soft and stiff ones both take part. A cross-section is for direct capture by many phonons alone, into one final structure, and is the coefficient over √(3kT/m), with the density-of-states mass. It leaves out capture through excited or hydrogen-like states, other vibrations, Auger capture and light, so a real one can be far larger. The carrier is taken to be in its band, though many oxides trap holes by themselves. A host's atom between the sites, with an empty site beside it, has sometimes just swung aside by about 1 Å, with its bonds whole. A small v is a vacancy.", "notes_with_values_in_HSE06_unless_they_name_another_method": ["Some of these results are doubtful; see the notes after them."], "band_gap_eV": {"HSE06": 8.11, "DD-r²SCAN": 10.15, "HISS": 9.45, "r²SCAN": 7.15}, "level_above_valence_band_eV": {"HSE06": 7.71, "DD-r²SCAN": 8.89, "HISS": 8.53, "r²SCAN": 6.81}, "distance_between_the_minima_u½Å": {"HSE06": 3.3, "DD-r²SCAN": 2.92, "HISS": 2.89, "r²SCAN": 4.51}, "longest_move_of_an_atom_Å": {"HSE06": 0.34, "DD-r²SCAN": 0.29, "HISS": 0.29, "r²SCAN": 0.46}, "part_of_each_relaxation_energy_from_ions_beyond_the_cell_eV": 0.39, "states": [{"charge": 1, "net_spin_μB": 0, "structure_in_HSE06": "One Cu lies between the sites, with 6 O at 2.06 Å and 2 Al at 2.19 Å.", "relaxation_energy_eV": {"HSE06": 1.98, "DD-r²SCAN": 2.17, "HISS": 2.2, "r²SCAN": 1.94}, "phonon_energy_meV": {"HSE06": 38, "DD-r²SCAN": 45, "HISS": 46, "r²SCAN": 29}, "Huang_Rhys_factor": {"HSE06": 45.0, "DD-r²SCAN": 43.0, "HISS": 43.0, "r²SCAN": 58.0}}, {"charge": 0, "net_spin_μB": 1, "structure_in_HSE06": "One Cu lies between the sites, with 6 O at 2.01 to 2.33 Å and 3 Al at 2.12 to 2.61 Å. Of the host's other atoms, these have drawn apart: Al–O from 1.86 to 2.43 Å.", "relaxation_is_a_rough_one_from_an_extended_curve_in": "HSE06, DD-r²SCAN, HISS and r²SCAN", "relaxation_energy_eV": {"HSE06": 1.85, "DD-r²SCAN": 2.19, "HISS": 2.24, "r²SCAN": 1.77}, "phonon_energy_meV": {"HSE06": 35, "DD-r²SCAN": 46, "HISS": 47, "r²SCAN": 26}, "Huang_Rhys_factor": {"HSE06": 45.0, "DD-r²SCAN": 43.0, "HISS": 43.0, "r²SCAN": 57.0}}], "electron_capture": {"reaction": "Cu_i(+1) + e⁻ → Cu_i(0)", "centre": "attractive", "energy_released_eV": {"HSE06": 0.4, "DD-r²SCAN": 1.26, "HISS": 0.92, "r²SCAN": 0.34}, "barrier_rests_on_an_extended_curve_in": "HSE06, DD-r²SCAN, HISS and r²SCAN", "Marcus's_barrier_eV": {"HSE06": 0.3, "DD-r²SCAN": 0.1, "HISS": 0.19, "r²SCAN": 0.31}, "absorbed_light_that_frees_the_carrier_eV": {"HSE06": 2.38, "DD-r²SCAN": 3.43, "HISS": 3.12, "r²SCAN": 2.28}, "doubts_on_the_cross_section": "An attractive centre often captures much faster through its hydrogen-like states. A value over 1.1e-13 cm² passes what s-wave scattering allows at 300 K, so it only shows that the capture is very fast.", "direct_multiphonon_cross_section_at_300_K_cm²": {"HSE06": 1.1e-16, "DD-r²SCAN": 1.2e-13, "HISS": 3.1e-15, "r²SCAN": 1.1e-16}, "its_range_among_the_hybrids_in_decades": 3.0, "in_HSE06": {"coupling_eV_per_u½Å": 0.24, "coupling_taken_at": "Cu_i(0)", "Sommerfeld_factor_at_300_K": 10.0, "coefficient_at_300_K_cm³_per_s": 2e-09, "cross_section_cm²": {"150 K": 8.4e-19, "450 K": 1.1e-15}, "its_activation_energy_near_300_K_eV": 0.17}}, "hole_capture": {"reaction": "Cu_i(0) + h⁺ → Cu_i(+1)", "centre": "neutral", "energy_released_eV": {"HSE06": 7.71, "DD-r²SCAN": 8.89, "HISS": 8.53, "r²SCAN": 6.81}, "barrier_on_the_curves_eV": {"HSE06": "over 2.5", "DD-r²SCAN": "over 2.5", "HISS": "over 2.5", "r²SCAN": "over 2.5"}, "Marcus's_barrier_eV": {"HSE06": "over 2.5", "DD-r²SCAN": "over 2.5", "HISS": "over 2.5", "r²SCAN": "over 2.5"}, "emitted_light_eV": {"HSE06": 5.74, "DD-r²SCAN": 6.71, "HISS": 6.33, "r²SCAN": 4.87}, "its_width_at_0_K_eV": {"HSE06": 0.72, "DD-r²SCAN": 0.77, "HISS": 0.78, "r²SCAN": 0.65}, "doubts_on_the_cross_section": "In HSE06 the capture releases over three times its relaxation energy, where one vibration gives far too little, and other routes usually take over.", "direct_multiphonon_cross_section_at_300_K_cm²": {"HSE06": "under 1e-24", "DD-r²SCAN": "under 1e-24", "HISS": "under 1e-24", "r²SCAN": "under 1e-24"}, "in_HSE06": {"coupling_eV_per_u½Å": 0.018, "coupling_taken_at": "Cu_i(0)", "Sommerfeld_factor_at_300_K": 1.0}}, "agreement_between_methods": {"the_level_lies": {"in the gap's upper half": "HSE06, DD-r²SCAN, HISS and r²SCAN"}, "the_lower_barrier_on_the_curves_is": {"the electron's": "HSE06, DD-r²SCAN, HISS and r²SCAN"}, "the_electron's_capture_is": {"not inverted": "HSE06, DD-r²SCAN, HISS and r²SCAN"}, "the_hole's_capture_is": {"inverted": "HSE06, DD-r²SCAN, HISS and r²SCAN"}, "range_of_λ_among_the_hybrids_as_percent_of_its_mean": 15}, "atoms_in_HSE06": {"orbital_that_takes_the_carrier": "By Löwdin's projections at x = 0.75 and one k-point, which can make like atoms differ, it has 32% on Al1 (mostly s), 16% on Cu1 (mostly s), 10% on O2 (mostly p), 9% on O3 (mostly p) and 8% on O5 (mostly p), and 4% on the half of the atoms that is furthest from the defect.", "bonds_and_near_distances_that_change_most_Å_from_+1_to_0": ["Al1–O2 1.995 → 2.428", "O5–Cu1 2.059 → 2.333", "Al1–O3 1.995 → 2.258", "O6–Cu1 2.059 → 2.286", "Al3–O2 2.055 → 1.881", "O5–Al4 2.055 → 1.920"], "columns": "atom | place at x = 0, in Å from the defect's middle | move to x = 1, in Å | moments at x = 0 and 1, in μB | Bader charges likewise", "nearest_atoms": ["Cu1 | 0.00 0.00 0.00 | -0.22 -0.10 0.15 | 0.00 0.23 | 0.55 0.10", "O1 | -0.92 -1.44 -1.15 | 0.02 0.00 -0.03 | 0.00 0.00 | -1.67 -1.68", "O2 | -1.71 0.08 1.15 | -0.34 0.04 -0.06 | 0.00 0.12 | -1.67 -1.68", "O3 | 0.78 -1.52 1.15 | 0.11 -0.21 -0.04 | 0.00 0.11 | -1.67 -1.70", "O4 | -0.78 1.52 -1.15 | 0.02 -0.02 0.02 | 0.00 0.01 | -1.67 -1.69", "O5 | 0.92 1.44 1.15 | 0.15 0.15 -0.02 | 0.00 0.10 | -1.67 -1.72", "O6 | 1.71 -0.08 -1.15 | -0.03 -0.01 0.02 | 0.00 0.01 | -1.67 -1.70", "Al1 | 0.00 0.00 2.19 | 0.10 0.06 0.05 | 0.00 0.22 | 2.57 2.38", "Al2 | 0.00 0.00 -2.19 | 0.03 0.01 0.07 | 0.00 0.00 | 2.57 2.58", "Al3 | -2.43 1.40 -0.25 | -0.04 -0.03 0.01 | 0.00 0.01 | 2.59 2.58", "Al4 | 2.43 1.40 -0.25 | -0.02 0.01 0.01 | 0.00 0.01 | 2.59 2.59"]}, "curves_in_HSE06": {"columns": "x | Q in u½Å | the cell's energy in eV above its own minimum, of Cu_i(+1) | of Cu_i(0). Brackets mark a point that the curve leaves out, as one charge's electrons are changing their state there or before it, and a dash one that wasn't obtained.", "points": ["-0.97 | -3.21 | 2.657 | (3.110)", "-0.76 | -2.50 | 1.446 | (1.908)", "-0.53 | -1.75 | 0.638 | (1.102)", "-0.29 | -0.94 | 0.168 | (0.626)", "0.00 | 0.00 | 0.000 | (0.419)", "0.25 | 0.83 | 0.110 | (0.402)", "0.50 | 1.65 | 0.420 | (0.302)", "0.75 | 2.48 | 0.912 | 0.095", "1.00 | 3.30 | 1.581 | 0.000", "1.31 | 4.34 | 2.672 | 0.172", "1.58 | 5.23 | 3.828 | 0.605", "1.88 | 6.22 | 5.352 | 1.400", "2.20 | 7.26 | 7.234 | 2.596"]}, "host_crystal": {"primitive_cell_Å": ["-4.7596 0.0000 0.0000", "2.3798 -4.1219 0.0000", "-2.3798 1.3740 4.3321"], "supercell_matrix": [[-2, -3, -1], [0, 2, -1], [3, 0, -1]], "nearest_image_Å": 12.7, "means_over_directions_in_r²SCAN": {"optical_permittivity": 3.1, "static_permittivity": 10.1, "mean_longitudinal_optical_phonon_meV": 108}, "masses_of_one_band_and_valley_in_HSE06": {"electron": {"density_of_states": 0.38, "harmonic_mean": 0.38}, "hole": {"density_of_states": 2.1, "harmonic_mean": 0.9}}}, "notes_on_the_results": {"notes_with_values_in_HSE06_unless_they_name_another_method": ["Cu_i(0) is never the lowest charge (a negative U), by at least 0.48 eV: +1 and -1 are equal at 7.24 eV from the valence band's edge.", "In HSE06 the curves leave out one or more points at or between the minima, from where the energy or slope breaks from their trend, so barriers beyond that are less sure."]}, "run_times": ["HSE06 relaxation and search for lower electronic states in our DFT code, 3 runs (191 atoms): 19 to 34 s each on one H100.", "HSE06 in our DFT code: both charges' relaxations, the points of both curves, and the searches for lower electronic states (191 atoms): 141 s on one H100.", "HSE06 relaxation of the perfect supercell, and band edges in the primitive cell, in our DFT code (190 atoms): 22 s on one H200.", "HSE06 electron–phonon couplings with the band edges in our DFT code (191 atoms): 99 s on one H100.", "DD-r²SCAN in our DFT code: both charges' relaxations, the points of both curves, and the searches for lower electronic states (191 atoms): 194 s on one H100.", "DD-r²SCAN relaxation of the perfect supercell, and band edges in the primitive cell, in our DFT code (190 atoms): 14 s on one H200.", "HISS in our DFT code: both charges' relaxations, the points of both curves, and the searches for lower electronic states (191 atoms): 228 s on one H100.", "HISS relaxation of the perfect supercell, and band edges in the primitive cell, in our DFT code (190 atoms): 28 s on one H200.", "r²SCAN in our DFT code: both charges' relaxations, the points of both curves, and the searches for lower electronic states (191 atoms): 736 s on 32 vCPUs (AMD EPYC 9755).", "r²SCAN relaxation of the perfect supercell, and band edges in the primitive cell, in our DFT code (190 atoms): 12 s on 32 vCPUs (AMD EPYC)."]}